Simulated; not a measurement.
{"formula": "CaY2Zn", "space_group": "P4mm", "property": "plasma frequency and Fermi velocity", "method": {"name": "r²SCAN", "program": "The DFT code and BoltzTraP2 26.3.1", "known_error": "In our tests on 28 metals, its plasma frequencies missed the measured ones by 13% in the median and were mostly too high, most of all in the magnets Fe and FeSn, at 1.7 and 2.6 times the measured."}, "notes": ["BoltzTraP2 interpolated the bands from 240 irreducible k-points. The sums over the Fermi surface are at 300 K, without spin–orbit coupling. The plasma frequency is Drude's, unscreened. All electrons are taken to have one mean free path λ, which isn't calculated. Correlations that make electrons heavier are left out.", "These are the figures of the magnetic order that is given, and can change much with that order.", "The remaining notes are on the crystal's structure and ground state.", "r²SCAN can give a metal moments that are too large, or that the real one lacks, and can choose the wrong order."], "caution": "The crystal's structure or ground state is in some doubt; see the notes after the results.", "structure": {"cell": {"a": 3.611, "c": 9.139}, "sites": [["Ca", "1a", 0, 0, 0], ["Y", "1a", 0, 0, 0.3942], ["Y", "1b", 0.5, 0.5, 0.6686], ["Zn", "1b", 0.5, 0.5, 0.2127]], "relaxed_in": "r²SCAN", "starting_structure": "a calculated one from the Alexandria database"}, "values": {"plasma_frequency_eV": 2.04, "rms_fermi_velocity_1e5_m_per_s": 2.45, "resistivity_times_mean_free_path_1e-16_ohm_m2": 31.7, "lowest_plasma_frequency_eV": 0.82, "highest_plasma_frequency_eV": 2.43, "resistivity_times_mean_free_path_along_best_axis_1e-16_ohm_m2": 23.0, "resistivity_times_mean_free_path_along_worst_axis_1e-16_ohm_m2": 131}, "ground_state": {"method": "r²SCAN", "program": "dft", "energy_above_hull_meV_per_atom": 88, "magnetic_order": "antiferromagnetic", "kind_of_order_is_decided_in_this_method": false}, "notes_on_the_results": {"notes": ["The plasma frequency is 2.43 eV in the ab plane and 0.82 along c, with a root mean square of 2.04. On their own k-mesh, these sums have 0.79 states per eV and atom at the Fermi level.", "The resistivity times λ is 23.0 × 10⁻¹⁶ Ω m² in the ab plane and 131 along c, with a harmonic mean of 31.7.", "The remaining notes are on the crystal's structure and ground state.", "The magnetic order is undecided, since the lowest states are too close to rank with confidence."]}, "run_times": {"this_property": ["r²SCAN single point with band energies, 5 runs (8 atoms, 900 k-points, spin-polarised): from 32 s (bands at 45 k-points) to 85 s (bands at 320 k-points) on 16 vCPUs, summing to 4.3 min.", "BoltzTraP2, band interpolation and Boltzmann transport, 3 runs (8 atoms, 14 bands): from 3 s (45 irreducible k-points) to 4 s (240 irreducible k-points) on 4 vCPUs (AMD EPYC), summing to 10 s.", "Together these used 70 vCPU-minutes."]}}